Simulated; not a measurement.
{"formula": "K4PuO5", "space_group": "P-1", "property": "effective masses", "method": {"name": "r²SCAN without spin–orbit coupling or phonons, as the bare bands' conductivity masses, averaged over each edge's carriers at 300 K", "program": "The DFT code and BoltzTraP2 26.3.1"}, "notes": ["A carrier's mass is the harmonic mean over directions.", "The distance to the next band is the least at one k-point, among the states within 0.1 eV of the edge.", "A density-of-states mass is that of one band with both spins which would hold as many carriers.", "The moments are held in their order, which a real crystal may have lost at 300 K. Another order, even of nearly the same energy, can halve or double a heavy mass.", "Values are capped at 50 mₑ. A heavier mass is only rough, and the interpolation's noise can make it far too light.", "In reality an actinide's 5f bands are much changed by spin–orbit coupling and by correlation, which are left out, so the figures for any edge that is made of them are only a rough guide.", "Coordinates of k are in the reciprocal axes of the conventional cell.", "The remaining notes are on the crystal's structure and ground state.", "A partly filled 5f shell has several states in r²SCAN, and a calculation can end in one that is up to 0.1 eV per atom above the lowest, with another gap and another ranking of the magnetic orders.", "r²SCAN puts the filled 5f levels of plutonium too high and the empty ones too low, so the real gap may be much wider than r²SCAN's, as it was by 1.5 to 2 eV in our tests of three dioxides.", "r²SCAN can choose the wrong magnetic order, or give one to a crystal that really has none."], "caution": "Some of these results are doubtful; see the notes after them.", "values": {"electron_mass_mₑ": 36, "electron_masses_by_direction_mₑ": {"at 6° from b": 18, "at 18° from the normal to the bc plane": "over 50", "at 3° from the normal to the ab plane": "over 50"}, "electron_density_of_states_mass_mₑ": 9.1, "effective_density_of_conduction_states_at_300_K_per_cm3": 6.9e+20, "conduction_bottom_at": "zone-boundary point k = (0.5, 0, −0.5)", "distance_to_the_next_conduction_band_of_its_spin_eV": 0.03, "distance_to_the_conduction_bottom_of_the_other_spin_eV": 0.73, "hole_mass_mₑ": 33, "hole_masses_by_direction_mₑ": {"at 2° from [111]": 14, "at 22° from a": "over 50", "at 21° from b": "over 50"}, "hole_density_of_states_mass_mₑ": 11, "effective_density_of_valence_states_at_300_K_per_cm3": 9.5e+20, "valence_top_at": "zone-boundary point k = (0.5, −0.5, 0)", "distance_to_the_next_valence_band_of_its_spin_eV": 0.03, "distance_to_the_valence_top_of_the_other_spin_eV": 1.18}, "structure": {"cell": {"a": 6.434, "b": 6.437, "c": 9.648, "alpha": 108.96, "beta": 101.46, "gamma": 102.01}, "sites": [["K", "1a", 0, 0, 0], ["K", "1f", 0.5, 0, 0.5], ["K", "2i", 0.0039, 0.3924, 0.8016], ["K", "2i", 0.0191, 0.7969, 0.5952], ["K", "2i", 0.4994, 0.7996, 0.0953], ["Pu", "2i", 0.4933, 0.4061, 0.3054], ["O", "2i", 0.2866, 0.4065, 0.109], ["O", "2i", 0.2947, 0.0998, 0.2662], ["O", "2i", 0.3036, 0.7435, 0.8064], ["O", "2i", 0.3045, 0.2897, 0.6576], ["O", "2i", 0.314, 0.57, 0.4611]], "relaxed_in": "r²SCAN", "starting_structure": "a guess, made by putting other elements into another crystal's structure, and relaxing or resizing it with learned potentials"}, "ground_state": {"method": "r²SCAN", "program": "dft", "energy_above_hull_meV_per_atom": 6, "magnetic_order": "ferromagnetic", "kind_of_order_is_decided_in_this_method": false}, "notes_on_the_results": {"notes": ["Electrons, whose edge lies at the zone-boundary point k = (0.5, 0, −0.5): 17.6 mₑ at 6° from b, 55 at 18° from the normal to the bc plane and 130 at 3° from the normal to the ab plane, with a harmonic mean of 36.4. Their density-of-states mass, that of one band with both spins which would hold as many carriers as all their valleys do, is 9.07 mₑ. At the edge's own wavevector, the next band of its spin lies 0.17 eV higher. Among the states within 0.1 eV of the edge, that vertical distance falls to about 0.03 eV. The other spin's edge lies about 0.73 eV higher.", "The valence band comes within 0.02 eV of its top at the zone-boundary point k = (0.5, 0, −0.5) too.", "Holes, whose edge lies at the zone-boundary point k = (0.5, −0.5, 0): 14.4 mₑ at 2° from [111], 52 at 22° from a and 290 at 21° from b, with a harmonic mean of 32.7. Their band comes within 0.02 eV of that edge at the zone-boundary point k = (0.5, 0, −0.5), where the gap counts as direct. Their density-of-states mass, that of one band with both spins which would hold as many carriers as all their valleys do, is 11.3 mₑ. At the edge's own wavevector, the next band of its spin lies 0.11 eV lower. Among the states within 0.1 eV of the edge, that vertical distance falls to about 0.03 eV. The other spin's edge lies about 1.18 eV lower.", "HSE06 puts the valence top at zone-boundary point k = (0.5, −0.5, 0.5), so the holes' masses may differ from these.", "The gap of these bands, 0.80 eV, is well under HSE06's, 2.34, so their edges may be other states than the real ones, or have other shapes.", "The remaining notes are on the crystal's structure and ground state.", "The ground state's moments on plutonium are the spins alone, without the orbital moments that spin–orbit coupling brings. The real moments on plutonium, and their order, may be quite different, or they may vanish.", "The magnetic order is undecided, since the lowest states are too close to rank with confidence."], "on_the_method": {"known_error": "We have no test on magnets or on bands as narrow as its electrons' and holes', whose masses depend strongly on the functional, and whose real carriers often hop as small polarons."}}, "run_times": {"this_property": ["r²SCAN single point with band energies, 5 runs (20 atoms, 128 k-points, spin-polarised): from 87 s (bands at 1 k-point) to 2.6 min (bands at 320 k-points) on 16 vCPUs (Intel Xeon), summing to 9.6 min.", "BoltzTraP2, band interpolation and Boltzmann transport (20 atoms, 7 bands, 91 irreducible k-points): 6 s on 4 vCPUs (Intel Xeon).", "Together these used 2.6 vCPU-hours."]}}